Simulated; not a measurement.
{"formula": "HfZr2CoRh2Al3", "space_group": "Amm2", "property": "magnetic ground state among collinear orders", "method": {"name": "r²SCAN", "program": "dft", "known_error": "On metals of V to Ni other than oxides and halides in our tests, it told rightly whether a magnet has a net moment or is an antiferromagnet in 82 of 96, made strong magnets' net moments 14% too large on average, and gave moments to 13 of 22 that have no magnetic order. Its competing phases and elements may have used any of our builds. Put on one zero, their energies agreed within 0.13 meV per atom in nine of ten, but about one magnetic run in fifty ended in another state."}, "notes": ["The moments are spins alone, and a site's is that within a sphere whose radius is about 0.4 of its atom's shortest bond.", "The values with spin–orbit coupling rest on a further run, with no atom moved and the spins started along c. All the others leave it out.", "r²SCAN puts the magnetic metals Cr, Fe and Co too low in energy beside many of their compounds, so one that has been made can seem unstable, most of all where that element is among its competing phases.", "Plain r²SCAN's moments in the antiferromagnetic metals that we tested were about right where the measured ones are large, but 1 to 2 μB too high where those are about 2 μB or less. Plain r²SCAN also gives moments, small or large, to many metals that have no magnetic order."], "caution": "Some of these results are doubtful; see the notes after them.", "structure": {"cell": {"a": 3.452, "b": 12.181, "c": 7.074}, "sites": [["Hf", "2a", 0, 0, 0], ["Zr", "4d", 0, 0.202, 0.3967], ["Co", "2a", 0, 0, 0.5995], ["Rh", "4e", 0.5, 0.1651, 0.0977], ["Al", "2b", 0.5, 0, 0.352], ["Al", "4e", 0.5, 0.1226, 0.7219]], "relaxed_in": "r²SCAN", "starting_structure": "a calculated one from the Open Quantum Materials Database"}, "values": {"magnetic_order": "antiferromagnetic", "kind_of_order_is_decided_in_this_method": true, "net_moment_μB_per_formula_unit": 0.0, "site_moments_μB": {"Zr": [0.05, -0.05], "Co": [0.59, -0.59]}, "with_spin_orbit": {"sizes_of_spin_moments_μB": {"Co": 0.59}}, "without_it_on_the_same_k_points": {"sizes_of_spin_moments_μB": {"Co": 0.6}}, "list_of_orders": [{"order": "the ground state's order (spins opposed in all of the Co–Co pairs at 3.48 Å, none at 6.96 Å, all at 7.01 Å and none at 7.04 Å)", "energy_meV_per_magnetic_atom": -6.4}, {"order": "spins opposed in all of the Co–Co pairs at 3.48 Å, none at 6.96 Å, half at 7.01 Å and all at 7.04 Å (0.5 μB on Co)", "energy_meV_per_magnetic_atom": -3.9}, {"order": "spins opposed in all of the Co–Co pairs at 3.48 Å, none at 6.96 Å, none at 7.01 Å and none at 7.04 Å (0.5 μB on Co)", "energy_meV_per_magnetic_atom": -3.8}, {"order": "spins opposed in all of the Co–Co pairs at 3.48 Å, none at 6.96 Å, 1/4 at 7.01 Å and half at 7.04 Å (0.4 μB on Co)", "energy_meV_per_magnetic_atom": -2.7}, {"order": "no moments", "energy_meV_per_magnetic_atom": 0}]}, "ground_state": {"method": "r²SCAN", "program": "dft", "energy_above_hull_meV_per_atom": 31}, "notes_on_the_results": {"notes": ["By their coarse meshes of k-points, the list's energies can be several meV off.", "Spins are opposed in all of the Co–Co pairs at 3.45 Å. The spins form alternating (120) layers, 3.0 Å apart. DFT often gives a metal weak moments that the real one lacks, so this one's may not be real.", "This is the lowest state found from ten collinear starts. The list's distances and energies, per Co, are from rougher runs with fewer k-points, on the structure relaxed from parallel spins. With the two compared states relaxed and with the full k-points, this state lies 8.2 meV per Co below the state without moments. The list leaves out further states, from +46 up."]}}